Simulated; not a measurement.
{"formula": "Rb3AlP2", "space_group": "Ibam", "property": "spin–orbit splittings at the band edges", "method": {"name": "r²SCAN with spin–orbit coupling", "program": "dft", "known_error": "In our tests on 11 semiconductors with no atom heavier than tellurium, r²SCAN's split-off energies were typically 5% under the measured ones (in Carrier and Wei, arXiv:cond-mat/0403409), while its gaps are usually too narrow, and its spin splittings have had only one test against measurement (Sakano et al., arXiv:1205.3005)."}, "notes": ["The bands, and so the gap, were made self-consistent with spin–orbit coupling, with no atom moved.", "The crystal has an inversion, which with time reversal keeps every level twofold, so no band's spins are split."], "caution": "The crystal's structure or ground state is in some doubt; see the notes after the results.", "values": {"r²SCAN_gap_without_the_coupling_eV": 0.96, "r²SCAN_gap_with_the_coupling_eV": 0.96, "valence_top_at": "Γ", "conduction_bottom_at": "Γ", "valence_spin_splitting_meV": 0, "valence_spin_splitting_coefficient_α_eV_Å": 0, "conduction_spin_splitting_meV": 0, "conduction_spin_splitting_coefficient_α_eV_Å": 0}, "structure": {"cell": {"a": 7.895, "b": 14.56, "c": 6.522}, "sites": [["Rb", "4a", 0, 0, 0.25], ["Rb", "8j", 0.2143, 0.3202, 0], ["Al", "4b", 0.5, 0, 0.25], ["P", "8j", 0.1677, 0.5866, 0]], "relaxed_in": "r²SCAN+rVV10", "starting_structure": "a calculated one, made by putting other elements into a structure from the Materials Project or the Crystallography Open Database and relaxing it with the learned potential PET-OMat"}, "ground_state": {"method": "r²SCAN+rVV10", "program": "dft", "energy_above_hull_meV_per_atom": 12, "magnetic_order": "none"}, "notes_on_the_results": {"notes": ["Without the coupling, neither edge is a threefold level that lies clear of the other bands, so no split-off energy is given.", "The remaining notes are on the crystal's structure and ground state.", "At its size, the gap in r²SCAN+rVV10 is typically 20 to 40% too narrow, by our tests, and can be under half the real one."]}, "run_times": {"this_property": ["r²SCAN single point, 2 runs (12 atoms): 6 s (32 k-points) and 13 s (120 k-points) on 4 vCPUs (Intel Xeon).", "r²SCAN single point with band energies (12 atoms, 72 k-points, bands at 80 k-points): 9 s on 16 vCPUs (Intel Xeon).", "r²SCAN single point with band energies (12 atoms, 72 k-points, bands at 9 k-points): 15 s on 4 vCPUs (Intel Xeon).", "r²SCAN+SOC single point with band energies (12 atoms, 48 k-points, with a search for the band edges over many further k-points): 20 s on 16 vCPUs (Intel Xeon).", "Together these used 10 vCPU-minutes."]}}